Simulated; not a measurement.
{"formula": "Cr2RuN", "space_group": "R3m", "property": "relaxed structure and formation energy", "method": {"name": "r²SCAN", "program": "dft", "known_error": "On magnetic metals in our tests, it missed measured formation enthalpies by 0.08 eV per atom and volumes by 2% on average. Its competing phases and elements may have used any of our builds. Put on one zero, their energies agreed within 0.13 meV per atom in nine of ten, but about one magnetic run in fifty ended in another state."}, "notes": ["A learned potential took the relaxation's first steps, and DFT finished it. No distortion of lower symmetry was looked for, except any that an order of spins or orbitals brings, so the crystal may be unstable against one.", "The hull is built from a list of measured and predicted phases of these elements, in the same method. Most of those were relaxed by a learned potential and then loosely by DFT, which in a few left the potential's cell as it was.", "In our tests the cohesive energies of 22 transition metals missed by 0.4 eV per atom on average, and a compound carries its elements' errors in proportion.", "The states at the Fermi level are averaged over about 0.1 eV.", "A label such as Cr1 counts that element's sites, in the structure's order.", "Our list of phases has no other structure of this formula, so none was compared.", "A non-collinear magnetic order, of which none was calculated, may be lower.", "r²SCAN can give a metal moments that are too large, or that the real one lacks, and can choose the wrong order.", "r²SCAN puts the magnetic metals Cr, Fe and Co too low in energy beside many of their compounds, so this crystal's energy above the hull may be too high."], "structure": {"cell": {"a": 2.757, "c": 19.9}, "sites": [["Cr", "3a", 0, 0, 0], ["Cr", "3a", 0, 0, 0.2114], ["Ru", "3a", 0, 0, 0.4408], ["N", "3a", 0, 0, 0.6042]], "relaxed_in": "r²SCAN", "before_relaxation": {"source": "a calculated one from the Alexandria database", "space_group": "R3m", "cell": {"a": 2.722, "c": 19.829}, "sites": [["Cr", "3a", 0, 0, 0], ["Cr", "3a", 0, 0, 0.2126], ["Ru", "3a", 0, 0, 0.4417], ["N", "3a", 0, 0, 0.6054]]}}, "values": {"formation_energy_eV_per_atom": -0.294, "energy_above_hull_meV_per_atom": 138, "cohesive_energy_eV_per_atom": 4.81, "band_gap_eV": 0.0, "states_at_fermi_level_per_eV_per_atom": 0.62, "unenhanced_sommerfeld_coefficient_mJ_per_K2_per_mol_of_atoms": 1.45, "density_g_per_cm3": 8.33, "volume_Å3_per_atom": 10.92, "magnetic_order": "antiferromagnetic", "kind_of_order_is_decided_in_this_method": true, "net_moment_μB_per_formula_unit": 0.0, "dimensions_of_bonding": 3, "is_polar": true, "nearest_neighbours_Å": {"Cr–N": 1.98, "Cr–Ru": 2.61}, "neighbours": {"Cr1": "3 N at 2.02 Å, 3 Ru at 2.67 Å and 9 Cr (6 at 2.76 and 3 at 2.90 Å)", "Cr2": "3 N at 1.98 Å, 3 Ru at 2.61 Å and 9 Cr (6 at 2.76 and 3 at 2.90 Å)", "Ru": "6 Cr (3 at 2.61 and 3 at 2.67 Å) and 6 Ru at 2.76 Å [anticuboctahedron]", "N": "6 Cr (3 at 1.98 and 3 at 2.02 Å) [NCr₆ octahedron, angles 86 to 93°]"}, "lowest_mixture_of_other_formulas": [{"formula": "CrN", "space_group": "Fm-3m", "share_of_atoms": 0.5, "formation_energy_eV_per_atom": -0.862, "structure_is_from": "the Materials Project"}, {"formula": "Cr", "share_of_atoms": 0.25}, {"formula": "Ru", "share_of_atoms": 0.25}], "energy_above_that_mixture_meV_per_atom": 138}, "notes_on_the_results": {"notes": ["Through its 3 N, each Cr shares edges with 3 Cr, and corners with 9 Cr (Cr–N–Cr 86 to 179°). That count leaves out Ru.", "The formation energy is relative to antiferromagnetic bcc Cr, hcp Ru and N₂ molecules.", "In its magnetic order, a distortion strains the crystal by up to 1.3% and shifts atoms by up to 0.06 Å, which is averaged out in the structure that is given. Before that averaging, Cr1 has 3 N (2 at 1.99 and 1 at 2.09 Å); Cr2 has 3 N (2 at 1.97 and 1 at 2.01 Å)."]}, "run_times": {"relaxation_and_ground_state": ["The learned potential PET-OMat, first guess at the structure, which DFT may not use (4 atoms): 8 s on 4 vCPUs (AMD EPYC).", "r²SCAN single point, 20 runs: from 6 s (4 atoms, 256 k-points, spin-polarised) to 47 s (8 atoms, 392 k-points, spin-polarised, light settings) on 4 vCPUs, summing to 6.3 min.", "r²SCAN single point, 10 runs (spin-polarised): from 8 s (8 atoms, 392 k-points, light settings) to 2.8 min (16 atoms, 1,568 k-points) on 16 vCPUs, summing to 5.6 min.", "r²SCAN relaxation, 2 runs (4 atoms, 1,024 k-points, spin-polarised, 6 steps): 17 to 22 s each on 4 vCPUs.", "r²SCAN relaxation, 9 runs (spin-polarised): from 11 s (4 atoms, 1,024 k-points, 8 steps) to 1.9 min (16 atoms, 1,568 k-points, 5 steps) on 16 vCPUs (AMD EPYC), summing to 4.6 min.", "r²SCAN single point, 5 runs (4 atoms, spin-polarised, light settings): from 17 s to 62 s (both of those: 784 k-points) on 4 vCPUs, summing to 2.5 min.", "r²SCAN single point with band energies (8 atoms, 3,136 k-points, bands at 672 k-points, spin-polarised): 78 s on 16 vCPUs (Intel Xeon).", "Together these used 3.7 vCPU-hours."]}}